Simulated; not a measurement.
{"formula": "Hf3GeO8", "space_group": "P-43m", "property": "doping limits", "method": {"name": "r²SCAN supercells of the charged native defects, at one k-point, corrected for their size, and set against HSE06's band edges", "program": "VASP 6.6.1, with our DFT code for the band edges and the permittivity, and pydefect 0.10.1 for the correction", "known_error": "Where two crystals' limits differed by 0.75 eV or more, the one with the lower value had reached the higher measured carrier density in 26 of 26 p-type pairs, mostly against three oxides, and 36 of 47 n-type ones, and in wide gaps the limits can be too hopeful by 0.7 eV or more."}, "notes": ["A limit is the Fermi level at which the first of these native defects costs nothing, and says nothing of whether a dopant dissolves or is shallow.", "The remaining notes are on the crystal's structure and ground state.", "The gap in r²SCAN is typically 20 to 30% too narrow, by our tests."], "caution": "Some of these results are doubtful; see the notes after them.", "values": {"host_band_gap_eV": 6.1, "p_type_limit_above_valence_band_eV": 1.41, "n_type_limit_below_conduction_band_eV": 1.74, "growth_for_these_limits": "the best for each doping"}, "structure": {"cell": {"a": 5.036}, "sites": [["Hf", "3c", 0, 0.5, 0.5], ["Ge", "1a", 0, 0, 0], ["O", "4e", 0.2043, 0.2043, 0.2043], ["O", "4e", 0.6997, 0.6997, 0.6997]], "relaxed_in": "r²SCAN", "starting_structure": "a calculated one from the Alexandria database"}, "ground_state": {"method": "r²SCAN", "program": "our DFT code", "energy_above_hull_meV_per_atom": 13, "magnetic_order": "none"}, "notes_on_the_results": {"notes": ["The limits are from vacancies of Hf, Ge and O; the vacancy of a whole GeO₄ ion; interstitial Hf, Ge and O; the antisites O on Hf, O on Ge, Hf on O, Ge on O and Ge on Hf. Net charges are in brackets, with any spin. With its electrons paired, each is taken at its usual charges, or, if it has none, at growing charges of both signs, up to one that is too great for it, and beyond 4 only as far as its ions' full charges lead. Unpaired electrons are tried where one of those states has a level for them. A listed state needn't be the defect's stable one anywhere in the gap, and at a high charge may include carriers that the host traps beside it. No molecular ion was calculated as an interstitial. The supercell has 96 atoms, and its images lie 10.1 Å apart. There, at one mean-value k-point, away from Γ, VASP relaxed 110 defect structures with PBEsol, and then, with r²SCAN, each defect's best at each charge that it held. A relaxation stops, often at its first step in the second functional, once it is predicted to gain under 4 meV more in the first or 8 meV in the second, and that gain is counted. One that runs out of steps may have up to 50 meV left. The size correction (after Kumagai and Oba) uses a static permittivity of 19.7.", "Aligned by the mean electrostatic potential, HSE06's valence-band top lies 0.74 eV below r²SCAN's, and its conduction-band bottom 0.50 eV above r²SCAN's, whose gap is 4.86 eV with the supercell's settings. These values leave out spin–orbit coupling, which hardly changes the ground state's gap. HSE06 can make a gap this wide too narrow, and both limits too hopeful. In our tests the limits were up to 0.7 eV too hopeful in main-group oxides and nitrides, and the gaps fell shortest in salts, while those of titanates and a tantalate were about right. The chemical potentials are bounded by the crystal's competing phases, calculated in our DFT code with r²SCAN at 0 K, and by O₂ at 1000 K and 1 bar, with free energies from CODATA and the NIST-JANAF tables. Any lower form of its own formula is ignored. These energies put the crystal 13 meV per atom above its competing phases of other formulas, which is within the functional's error, so it is taken as level with them, which narrows the chemical potentials' range or fixes them.", "p-type limit: 1.41 eV, counted from the valence-band top into the gap. With the Fermi level there, the GeO₄ vacancy (4+) costs nothing. This is with chemical potentials, counted from the elements at 0 K, of −9.21 eV for Hf, −3.36 eV for Ge and −1.10 eV for O, in equilibrium with O₂ gas at 1000 K and 1 bar, solid HfO₂ from the Materials Project and solid HfGeO₄ from the Materials Project.", "In that growth, with the Fermi level at the valence-band top, the formation energies, in the order in which the donors would pin it, are −5.65 eV for the GeO₄ vacancy (4+), −2.26 eV for the O vacancy (2+), −5.22 eV for the GeO₄ vacancy (5+, spin 1/2), −4.27 eV for Ge on O (6+), −2.48 eV for interstitial Ge (4+), −3.63 eV for Hf on O (6+), −1.58 eV for interstitial Hf (4+), −1.42 eV for Ge on O (4+), −1.71 eV for Ge on O (5+, spin 1/2), −0.78 eV for Hf on O (5+, spin 1/2), 0.94 eV for Hf on O (4+), 1.49 eV for interstitial Hf (3+, spin 1/2), 1.88 eV for interstitial Ge (3+, spin 1/2), 2.76 eV for Ge on O (3+, spin 1/2), 1.40 eV for the O vacancy (+, spin 1/2), 4.25 eV for Hf on O (3+, spin 1/2), 4.21 eV for interstitial Ge (2+), 4.52 eV for Ge on O (2+), 6.96 eV for O on Ge (2+, spin 1), 7.79 eV for Hf on O (2+), 6.85 eV for O on Ge (+, spin 1/2), 7.52 eV for O on Hf (+, spin 3/2), 8.20 eV for interstitial Ge (+, spin 1/2), 9.10 eV for Ge on O (+, spin 1/2) and 12.23 eV for Hf on O (+, spin 1/2). Where a defect costs more at a greater charge, by these energies it never takes that charge with the Fermi level in the gap. Around the GeO₄ vacancy (4+), its 12 nearest Hf (at first 3.56 Å away) move about 0.1 Å outwards, counted from where the ion's middle was.", "n-type limit: 1.74 eV, counted from the conduction-band bottom into the gap. With the Fermi level there, the Hf vacancy (4−) costs nothing. This is with chemical potentials, counted from the elements at 0 K, of −5.84 eV for Hf, 0.00 eV for Ge and −2.78 eV for O, in equilibrium with elemental Ge, solid HfO₂ from the Materials Project and solid HfGeO₄ from the Materials Project.", "In that growth, with the Fermi level at the conduction-band bottom, the formation energies, in the order in which the acceptors would pin it, are −6.98 eV for the Hf vacancy (4−), −6.28 eV for the Ge vacancy (4−), −8.69 eV for O on Hf (6−), −2.57 eV for Ge on Hf (2−), −8.53 eV for O on Hf (7−, spin 1/2), −7.11 eV for O on Ge (6−), −4.58 eV for O on Hf (5−, spin 1/2), −1.76 eV for interstitial O (2−), −4.27 eV for O on Ge (5−, spin 1/2), −1.85 eV for the Ge vacancy (3−, spin 1/2), −2.12 eV for O on Hf (4−), −1.45 eV for the Hf vacancy (3−, spin 1/2), −1.60 eV for O on Ge (4−), 0.07 eV for Ge on Hf (−, spin 1/2), 1.32 eV for O on Hf (3−, spin 1/2), 1.83 eV for O on Ge (3−, spin 1/2), 4.35 eV for Ge on O (4−), 4.58 eV for Ge on O (3−, spin 1/2), 3.65 eV for Ge on O (2−), 1.86 eV for interstitial O (−, spin 1/2), 4.49 eV for O on Hf (2−), 9.12 eV for Hf on O (4−), 4.96 eV for O on Ge (2−), 9.84 eV for Hf on O (3−, spin 1/2), 10.50 eV for Hf on O (2−), 5.33 eV for Ge on O (−, spin 1/2), 8.83 eV for O on Ge (−, spin 1/2), 8.93 eV for O on Hf (−, spin 1/2) and 11.03 eV for Hf on O (−, spin 1/2). Where a defect costs more at a greater charge, by these energies it never takes that charge with the Fermi level in the gap. For a lower form of O on Ge (6−) there is only a rough estimate from PBEsol, by which it would pin the Fermi level later. Around the Hf vacancy (4−), its 8 nearest O (at first 2.08 to 2.34 Å away) move about 0.25 Å outwards.", "O on Hf (2+), O on Ge (4+) and O on Ge (3+) are left out, since each doesn't hold that charge here, and takes electrons from the valence band or from distant atoms. Whether a defect holds a charge was tested only in PBEsol or r²SCAN, so a state that is left out might be held with the Fermi level between r²SCAN's band edge and HSE06's. One of the runs for Hf on O (6+) gave no usable energy, so a cheaper form may have been missed. A hole or an electron in a wide orbital that is made of a band's own states is taken to move with that band's edge from r²SCAN to HSE06. The formation energies above include that change, which is 0.74 eV for the GeO₄ vacancy (5+, spin 1/2), 0.74 eV for O on Ge (2+, spin 1) and 0.74 eV for the Hf vacancy (3−, spin 1/2).", "Another form of this crystal is 1 meV per atom lower, so this one may be unstable to a distortion that this supercell can't hold."]}, "run_times": {"this_property": ["Our DFT code, r²SCAN single point (12 atoms, 5×5×5 k-mesh): 7 s on 4 vCPUs (AMD EPYC).", "Our DFT code, HSE06 single point with band energies (12 atoms, 54 k-points, bands at 1 k-point): 20 s on 16 vCPUs (AMD EPYC).", "Our DFT code, r²SCAN single point with band energies (12 atoms, 128 k-points, bands at 4 k-points): 7 s on 4 vCPUs (AMD EPYC).", "Our DFT code, r²SCAN DFPT Γ-point phonons, permittivity and Born charges with their ground state (12 atoms, 5×5×5 k-mesh, further k-points of its own for the field's response): 22 s on 16 vCPUs (AMD EPYC).", "pydefect, finite-size charge corrections, 167 runs: 2 to 4 s each on 4 vCPUs, summing to 7.7 min.", "Its runs, timed or not, include those on the perfect crystal, and any on an element, but not those behind its hull of competing phases."]}}